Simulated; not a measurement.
{"formula": "Zr5Te4", "space_group": "I4/m", "property": "optical response and colour of a metal", "method": {"name": "r²SCAN", "program": "dft", "known_error": "In our tests on 21 metals, its reflectance near 633 nm missed the measured one by 4 percentage points in the median, but by 19 to 28 in copper, TiN and AuAl₂, and in an earlier test by 38 in VN."}, "notes": ["The spectrum is that of independent particles, without local fields or spin–orbit coupling. The free electrons' damping isn't calculated, but taken as 0.1 eV. The transitions between bands are smeared by 0.1 eV, and their lifetimes, which would smooth peaks and dips, are left out.", "A reflectance is a flat surface's at normal incidence, and the colour is that of its mirror reflection in daylight. They and ε are means over polarisations. The film is free-standing and has that mean ε, and the sunlight is AM1.5G. The sphere is far smaller than the wavelength, and a value for a range is a mean over photon energy.", "The lowest plasmon is taken as the first energy at which ε₁ rises through zero with an ε₂ under 2, or under 5 if that zero is sharp. The strongest peak of energy loss can lie far higher. Over 8 eV ε₁ often grazes zero, so the plasmon can be many eV wide, and another zero could have counted. Its energy hasn't been tested against measurement."], "structure": {"cell": {"a": 10.86, "c": 3.882}, "sites": [["Zr", "2a", 0, 0, 0], ["Zr", "8h", 0.3092, 0.3691, 0], ["Te", "8h", 0.0529, 0.2795, 0]], "relaxed_in": "r²SCAN", "starting_structure": "a measured one from the Crystallography Open Database"}, "values": {"unscreened_plasma_energy_of_free_electrons_eV": 2.49, "least_unscreened_plasma_energy_over_polarisations_eV": 2.39, "polarisation_of_plasmon_and_onset": "none, as they are those of the mean ε", "lowest_plasmon_eV": 18.21, "interband_onset_eV": null, "reflectance_percent": {"450 nm": 37, "550 nm": 41, "633 nm": 48, "650 nm": 48}, "permittivity_at_633_nm": {"ε1": -0.88, "ε2": 13}, "interband_ε2": {"0.5 eV": 55, "0.75 eV": 38, "1 eV": 27, "1.25 eV": 23, "1.5 eV": 19, "2 eV": 12, "3 eV": 9.1, "5 eV": 8.0}, "plasmonic_quality_−ε1/ε2_at_633_nm": 0.07, "colour_CIELAB": {"L*": 71, "a*": 4, "b*": 6, "C*": 7}, "sunlight_absorbed_by_an_opaque_piece_percent": 50, "daylight_through_a_10_nm_film_percent": 41, "width_of_hyperbolic_range_eV": 0.0, "absorption_of_a_small_sphere_in_water_um2_per_um3": {"400 to 700 nm": 20, "700 to 1350 nm": 7.3}, "mean_interband_ε2_from_800_to_2500_nm": 30}, "ground_state": {"method": "r²SCAN", "program": "dft", "energy_above_hull_meV_per_atom": 0, "magnetic_order": "none"}, "notes_on_the_results": {"notes": ["The free electrons' plasma energy is 2.49 eV (2.5 across c and 2.4 along c). The mean ε₁ first rises through zero at 1.26 eV, but with an ε₂ of 23 that is too damped to count as a plasmon. The lowest zero that is sharp, or has little loss, is the plasmon at 18.21 eV.", "Up to 8 eV, the mean ε₂ of the transitions between bands has a local peak of 9.5 at 6.1 eV. It is already over 1 at 0.3 eV, the lowest energy that is looked at, so no onset is given. A clear window, in which it stays under 1 just above the plasmon, is looked for only where the plasmon lies under 5 eV.", "At 633 nm, by axis, ε is 0.35 + 12i across c and −3.3 + 16i along c. Depending on the polarisation, it reflects 44% across c and 55% along c, a contrast of 11 points.", "The absorption of a small sphere of it in water has no strong, clear peak between 0.5 and 5 eV, but rises to 42 μm² per μm³ by 5 eV. The sphere's plasmon needs ε₁ near −3.5 and a small ε₂.", "From 1.69 eV to 2.78 eV, ε₁ is negative for one polarisation and positive for another, and that is the widest of several such stretches. But to count as hyperbolic it has to be larger in size than ε₂ in both, and no such range is 0.05 eV wide. Within that stretch it comes nearest at 2.32 eV, where ε is 3.6 + 7.9i across c and −4.1 + 11i along c."]}, "run_times": {"this_property": ["r²SCAN single point with independent-particle optics (9 atoms, 324 k-points, 89 empty bands): 35 min on 4 vCPUs (AMD EPYC)."]}}